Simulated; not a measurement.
{"formula": "Mo5CrSi2", "space_group": "P-4m2", "property": "optical response and colour of a metal", "method": {"name": "r²SCAN", "program": "dft", "known_error": "In our tests on 21 metals, its reflectance near 633 nm missed the measured one by 4 percentage points in the median, but by 19 to 28 in copper, TiN and AuAl₂, and in an earlier test by 38 in VN."}, "notes": ["The spectrum is that of independent particles, without local fields or spin–orbit coupling. The free electrons' damping isn't calculated, but taken as 0.1 eV. The transitions between bands are smeared by 0.1 eV, and their lifetimes, which would smooth peaks and dips, are left out.", "A reflectance is a flat surface's at normal incidence, and the colour is that of its mirror reflection in daylight. They and ε are means over polarisations. The film is free-standing and has that mean ε, and the sunlight is AM1.5G. The sphere is far smaller than the wavelength, and a value for a range is a mean over photon energy.", "These are the figures of the magnetic order that is given, and can change much with that order. The plasma energy and colour can be far off if the moments are false.", "The lowest plasmon is taken as the first energy at which ε₁ rises through zero with an ε₂ under 2, or under 5 if that zero is sharp. The strongest peak of energy loss can lie far higher. Over 8 eV ε₁ often grazes zero, so the plasmon can be many eV wide, and another zero could have counted. Its energy hasn't been tested against measurement.", "The remaining notes are on the crystal's structure and ground state.", "r²SCAN puts the magnetic metals Cr, Fe and Co too low in energy beside many of their compounds, so one that has been made can seem unstable, most of all where that element is among its competing phases.", "r²SCAN can give a metal moments that are too large, or that the real one lacks, and can choose the wrong order."], "values": {"unscreened_plasma_energy_of_free_electrons_eV": 5.19, "least_unscreened_plasma_energy_over_polarisations_eV": 5.09, "polarisation_of_plasmon_and_onset": "none, as they are those of the mean ε", "lowest_plasmon_eV": 22.17, "interband_onset_eV": null, "reflectance_percent": {"450 nm": 58, "550 nm": 61, "633 nm": 61, "650 nm": 61}, "permittivity_at_633_nm": {"ε1": 6.3, "ε2": 37}, "interband_ε2": {"0.5 eV": 74, "0.75 eV": 51, "1 eV": 43, "1.25 eV": 31, "1.5 eV": 31, "2 eV": 36, "3 eV": 24, "5 eV": 12}, "colour_CIELAB": {"L*": 82, "a*": 0, "b*": 2, "C*": 2}, "sunlight_absorbed_by_an_opaque_piece_percent": 38, "daylight_through_a_10_nm_film_percent": 12, "width_of_hyperbolic_range_eV": 0.0, "absorption_of_a_small_sphere_in_water_um2_per_um3": {"400 to 700 nm": 8.7, "700 to 1350 nm": 3.8}, "mean_interband_ε2_from_800_to_2500_nm": 44}, "structure": {"cell": {"a": 4.866, "c": 4.782}, "sites": [["Mo", "1a", 0, 0, 0], ["Mo", "4k", 0.2485, 0.5, 0.2494], ["Cr", "1d", 0, 0, 0.5], ["Si", "2g", 0, 0.5, 0.7435]], "relaxed_in": "r²SCAN", "starting_structure": "a calculated one from the Open Quantum Materials Database"}, "ground_state": {"method": "r²SCAN", "program": "dft", "energy_above_hull_meV_per_atom": 41, "magnetic_order": "ferromagnetic"}, "notes_on_the_results": {"notes": ["The free electrons' plasma energy is 5.19 eV (5.1 across c and 5.4 along c). The mean ε₁ first rises through zero at 1.27 eV, but with an ε₂ of 32 that is too damped to count as a plasmon. The lowest zero that is sharp, or has little loss, is the plasmon at 22.17 eV.", "Up to 8 eV, the mean ε₂ of the transitions between bands has a local peak of 37 at 1.9 eV. It is already over 1 at 0.3 eV, the lowest energy that is looked at, so no onset is given. A clear window, in which it stays under 1 just above the plasmon, is looked for only where the plasmon lies under 5 eV.", "The absorption of a small sphere of it in water has no strong, clear peak between 0.5 and 5 eV, but rises to 43 μm² per μm³ by 5 eV. The sphere's plasmon needs ε₁ near −3.5 and a small ε₂.", "From 2.10 eV to 2.47 eV, ε₁ is negative for one polarisation and positive for another, and that is the widest of several such stretches. But to count as hyperbolic it has to be larger in size than ε₂ in both, and no such range is 0.05 eV wide. Within that stretch it comes nearest at 2.24 eV, where ε is 2.6 + 34i across c and −2.1 + 31i along c."]}, "run_times": {"this_property": ["r²SCAN single point with independent-particle optics (8 atoms, 768 k-points, 384-point k-mesh for the optics, 116 bands, k·p interpolation between the k-points, spin-polarised): 98 s on 4 vCPUs (AMD EPYC)."]}}